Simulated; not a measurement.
{"subject": "Segregation of O to the coincidence interface of Mo(001) with TiN(001)", "series": ["Guests at the coincidence interface of Mo(001) with TiN(001), in which the guest changes", "O at the interfaces of Mo (bcc), in which the other material or the faces that meet changes"], "method": "Plane-wave PAW r²SCAN, at a cutoff of 540 eV, with no spin–orbit coupling, zero-point energy or entropy. The periodic cell has 146 sites and one guest for every 0.79 nm² of the interface, 8.9 Å from its images. Its size is fixed, and its second interface, whose atoms are held, is 15.0 Å away across the Mo. The learned potential PET-MAD proposed forms at the interface from 74 starts. r²SCAN relaxed 8 of those forms, mostly the likeliest to be lowest. The perfect crystal, in a cell of 128 sites, was searched likewise. The starts had the guest both on sites and in holes, and an atom that it replaces goes to the perfect crystal. The interface has more symmetry than the whole cell, so some of the forms that were relaxed may be near copies. Only the lowest of any that match is listed. A guest beside a vacancy wasn't tried, and a large one may lie lower there. Nor was it tried on the sites of the TiN or inside that, where it may lie lower. Relaxations ran to 0.015 eV/Å, looser than the program's default, on 5 k-points with a Gaussian smearing of 0.25 eV. Each energy is a single point on 33 k-points, at a smearing of 0.15 eV, with a search for lower electronic states, extrapolated to no smearing. In those the program solves a few k-points and interpolates to the rest, which isn't its default, and the search's trials take a coarser mesh. The other cells' meshes are about as dense. The other methods are such single points on r²SCAN's lowest structures, scaled to their own volume of Mo: PBEsol (510 eV, lengths × 0.9932) and RPBE (510 eV, lengths × 1.008). Neighbours are an element's atoms up to 1.25 times as far as its nearest. A segregation energy is a form's energy less that of the guest's lowest form in the perfect crystal, so a negative one means that the interface binds it. Whether the guest would dissolve or precipitate isn't tested.", "known_errors": "In our tests on 6 cases at interfaces, twice the area moved the lowest segregation energy by 0.04 eV on average (8% of the mean size, and at most 0.11 eV), and the change in the work of separation by 0.07 eV on average (8% of the mean size, and at most 0.18 eV). Harder searches on other potentials found a form over 0.05 eV lower, in the bulk or at the interface, in none of 20 random cases, and on the faces in 4 of 20. None of those tests had a compound wire or SiO2. ", "lab_check": "Too few measurements could be compared to pass or fail our segregation energies at interfaces. Against the only one, a loosely measured enthalpy at Al's interface with Al₂O₃, r²SCAN bound the guest too weakly, by 57% of the measured size.", "clean_interface": {"method": "r²SCAN", "surface_cells_of_wire_and_partner": [8, 9], "angle_between_their_shortest_lattice_vectors_deg": 45.0, "wire_strain_percent": 0, "partner_principal_strains_percent": [-0.7, -0.7], "wire_thickness_A": 15.0, "partner_thickness_A": 8.7, "wire_atoms_in_a_full_layer": 8, "wire_atoms_added_at_the_interface": 2, "wires_outer_layers": [{"atoms": 10, "spacing_from_the_partners_first_layer_A": 2.23}], "pairs_across_the_interface": {"Mo-N": {"shortest_A": 2.03, "within_2.7_A": {"pairs_per_nm2": 11.3, "mean_A": 2.19}}, "Mo-Ti": {"shortest_A": 2.56, "within_3.77_A": {"pairs_per_nm2": 46.6, "mean_A": 3.04}}}, "work_of_separation_J_m2": 2.38, "parted_face": "The faces keep the interface's own arrangement or number of atoms, so they aren't both perfect.", "work_of_adhesion_against_a_perfect_face_J_m2": 2.26, "work_of_parting_one_layer_within_the_wire_J_m2": 4.89, "found_by": "learned potentials' searches over translations and the number of the wire's atoms, with the lowest forms relaxed in r²SCAN. The orientation and termination were chosen, and the interface was kept sharp."}, "in_the_perfect_crystal": [{"form": "interstitial", "r²SCAN": {"nearest_site_of_the_clean_cell_A": 1.61, "guest_to_neighbours_A": {"Mo": [1.93, 1.93, 2.07, 2.07]}, "guest_Voronoi_volume_A3": 9.9, "largest_move_of_the_host_A": 0.32, "guest_Bader_charge_e": -1.27}}, {"form": "in place of Mo", "r²SCAN": {"site_without_the_guest": {"neighbours": "14 Mo at a mean 2.91 Å", "Voronoi_volume_A3": 15.6}, "guest_off_that_site_A": 1.3, "guest_to_neighbours_A": {"Mo": [2.03, 2.18, 2.18, 2.19, 2.19]}, "guest_Voronoi_volume_A3": 13.4, "largest_move_of_the_host_A": 0.18, "guest_Bader_charge_e": -1.2, "above_the_lowest_eV": 0.32}}], "at_the_interface": [{"form": "in place of Mo, 1.2 Å from the plane", "r²SCAN": {"site_without_the_guest": {"neighbours": "1 Ti at a mean 2.56 Å, 9 Mo at a mean 2.73 Å and 4 N at a mean 3.54 Å", "Voronoi_volume_A3": 15.3}, "guest_off_that_site_A": 1.29, "guest_to_neighbours_A": {"Ti": [1.94], "Mo": [2.12, 2.12, 2.12], "N": [2.67, 2.68]}, "guest_Voronoi_volume_A3": 13.1, "largest_move_of_the_host_A": 0.32, "guest_Bader_charge_e": -1.24, "segregation_energy_eV": -2.67}}, {"form": "interstitial, 0.9 Å from the plane", "r²SCAN": {"nearest_site_of_the_clean_cell_A": 1.99, "guest_to_neighbours_A": {"Mo": [2.05, 2.19, 2.2, 2.21], "Ti": [2.15], "N": [2.62, 2.62]}, "guest_Voronoi_volume_A3": 10.6, "largest_move_of_the_host_A": 0.37, "guest_Bader_charge_e": -1.25, "segregation_energy_eV": -2.49}}, {"form": "off its site, 1.3 Å from the plane, with one Mo site left empty 2.4 Å away", "r²SCAN": {"site_without_the_guest": {"neighbours": "1 N at a mean 2.04 Å and 4 Mo at a mean 2.58 Å", "Voronoi_volume_A3": 15.1}, "guest_off_that_site_A": 2.37, "guest_to_neighbours_A": {"Mo": [2.08, 2.11, 2.2, 2.25, 2.38], "Ti": [2.46]}, "guest_Voronoi_volume_A3": 11.9, "largest_move_of_the_host_A": 1.18, "guest_Bader_charge_e": -1.27, "segregation_energy_eV": -2.24}}], "lowest_form": {"segregation_energy_eV": {"r²SCAN": -2.67, "PBEsol": -2.37, "RPBE": -2.47}, "agreement": "The methods agree on the sign. In r²SCAN, PBEsol and RPBE the interface binds the guest. They span 0.30 eV, or 11% of the largest."}, "cohesion": {"method": "The cell is parted between its two materials by 13 Å of vacuum, with a dipole correction, and relaxed. The change in the work of separation is the guest's energy on the faces less that in its lowest form at the interface (Rice and Wang's measure), so a positive one strengthens it and a negative one embrittles it. This is ideal brittle parting, with no plasticity, and it matters only as far as the guest gathers there. r²SCAN relaxed 6 forms on the faces, all but one from the potential. Some places that would also draw an added Mo atom out of the perfect crystal aren't counted for an added guest. The two materials stay joined at the cell's second interface.", "lab_check": "This sort missed its lab check, of the sign of a guest's effect on adhesion. With the guest in the lowest form that counted on either face, r²SCAN (in some cases r²SCAN+rVV10) had the right sign in 12 of 13 cases where it lowers a measured adhesion, and in 6 of 11 where it raises one (3 of 11 before we found values on oxides' faces unsound, and stopped counting them). With the guest kept on the wire's face those were 9 of 13 and 9 of 11. Most of the measurements are loose, and a bare face can be far more reactive than a real one.", "doubts": ["Some of these results are doubtful; see the notes after them."], "with_the_guest_on_the_face_of_the_wire": {"form": "in place of Mo, in the outermost plane of the face of Mo", "r²SCAN": {"site_without_the_guest": {"neighbours": "5 Mo at a mean 2.62 Å"}, "guest_off_that_site_A": 1.48, "guest_to_neighbours_A": {"Mo": [1.92, 1.92]}, "largest_move_of_the_host_A": 0.13, "guest_Bader_charge_e": -1.06, "change_in_work_function_eV": 0.21, "segregation_energy_eV": -4.18}, "change_in_work_of_separation_eV_per_guest": {"r²SCAN": -1.51, "PBEsol": -1.79, "RPBE": -1.77}}, "with_the_guest_on_the_face_of_the_other_material": {"form": "2.1 Å beyond the outermost plane of the face of TiN, with one Mo site left empty on the other face", "r²SCAN": {"site_without_the_guest": {"neighbours": "5 Mo at a mean 2.62 Å"}, "guest_to_neighbours_A": {"Ti": [1.63]}, "largest_move_of_the_host_A": 0.67, "guest_Bader_charge_e": -0.96, "change_in_work_function_eV": 1.36, "segregation_energy_eV": -3.32}}, "notes_on_the_results": {"doubts": ["The site that is left empty held a loosely bound atom. The value with the guest on the TiN includes that gain, while those of guests that leave no site empty don't."]}}, "structure": {"about": "The lowest form at the interface, relaxed in r²SCAN, in Å, from the guest outwards. The interface is normal to z.", "cell": [[6.301, 6.301, 0.0], [-6.301, 6.301, 0.0], [-0.391, -0.391, 23.641]], "atoms": "O 0.00 0.00 0.00; Ti -0.78 0.79 1.60; Mo 0.76 -0.76 -1.82; Mo -0.74 -1.98 0.00; Mo 1.98 0.75 0.01; N -0.78 -1.32 2.19; N 1.32 0.78 2.20; Ti 1.26 -1.26 2.38; Mo -2.46 -0.83 -1.75; Mo 0.83 2.46 -1.75; Mo -0.82 0.81 -3.32; Mo 1.42 -3.27 0.36; Mo 3.27 -1.42 0.37; N -2.85 0.78 2.08; N -0.78 2.86 2.09; Mo -0.80 3.61 -0.05; Mo -3.61 0.80 -0.06; Mo -2.40 2.40 -1.72; Ti -2.81 -1.25 2.33; Ti 1.25 2.82 2.34; Mo 2.30 0.81 -3.35; Mo -0.81 -2.30 -3.35; Ti 3.48 0.78 2.32; Ti -0.78 -3.48 2.33; N 1.32 -3.42 2.38; N 3.42 -1.32 2.39; Mo -3.02 -3.28 0.37; Mo 4.01 -0.65 -1.90; Mo 0.65 -4.01 -1.90; N -0.78 0.78 4.40; Ti -2.81 2.82 2.31; Ti -0.78 -1.28 4.40; Ti 1.29 0.79 4.43; Mo 2.35 -2.35 -3.31; N 1.32 -1.32 4.43; Mo 4.04 2.26 -1.88; Mo 0.77 -0.77 -4.94; N -2.89 -3.41 2.38; Mo -4.85 -1.45 0.34; Mo -0.80 3.91 -3.34; Mo -3.91 0.80 -3.34; Ti -2.85 0.79 4.39; Ti -0.78 2.85 4.41; N -2.88 -1.32 4.39; N 1.32 2.88 4.42; Mo 0.76 2.37 -4.93; Mo -2.38 -0.77 -4.94; Mo 5.50 0.80 -0.09; Ti -0.78 5.04 2.32; Ti -5.04 0.78 2.32; N -0.78 -3.41 4.43; N 3.41 0.78 4.44; Mo 2.34 3.96 -3.28; N -4.98 -1.32 2.36; Ti 1.32 -3.42 4.41; Ti 3.43 -1.32 4.41; Mo -2.38 2.38 -4.93; Mo 0.64 5.66 -1.89; N -2.88 2.88 4.41; N -0.78 -5.53 2.24; Ti -2.88 -3.42 4.39; Mo 3.91 -0.78 -4.94; Mo 0.78 -3.91 -4.96; Mo 5.49 0.81 -3.44; Mo -0.80 0.80 -6.48; Ti -0.80 0.77 6.55; N -4.97 0.78 4.42; N -0.78 4.97 4.43; N -0.78 -1.31 6.54; N 1.32 0.79 6.54; Mo 3.91 2.39 -4.95; Ti -4.99 -1.32 4.38; Ti 1.34 -1.32 6.55; Mo 2.34 0.80 -6.50; Mo -0.80 -2.34 -6.51; Ti -0.78 -5.52 4.47; N -2.88 0.79 6.52; N -0.78 2.88 6.53; Ti -2.89 -1.33 6.54; Ti 1.33 2.90 6.53; Mo 2.35 -2.35 -6.48; Ti -0.80 -3.40 6.55; Mo 0.78 5.52 -4.95; Ti 3.41 0.77 6.60; N 1.32 -3.42 6.54; N 3.42 -1.31 6.58; Mo -0.80 3.94 -6.49; Mo -3.94 0.80 -6.50; Ti -2.88 2.91 6.56; Mo 2.35 3.95 -6.48; N -2.89 -3.43 6.56; Mo 0.77 -0.78 -8.11; Ti -4.96 0.76 6.54; Ti -0.80 4.98 6.59; N -5.00 -1.32 6.55; Mo 0.78 2.37 -8.10; Mo -2.37 -0.78 -8.13; Mo 5.50 0.80 -6.51; N -0.78 -5.52 6.54; Ti 1.26 0.83 8.61; Ti -0.77 -1.30 8.62; Mo -2.38 2.36 -8.11; N -0.80 0.77 8.71; N 1.33 -1.34 8.71; Mo 3.93 -0.78 -8.06; Mo 0.78 -3.93 -8.11; N -2.88 -1.30 8.51; Ti -0.74 2.83 8.61; Ti -2.87 0.81 8.62; N 1.34 2.92 8.70; Mo 3.93 2.38 -8.10; Ti 1.27 -3.45 8.61; N -0.80 -3.38 8.71; Ti 3.43 -1.30 8.71; N 3.40 0.76 8.82; N -2.91 2.91 8.71; Mo -0.80 0.79 -9.66; Ti -2.88 -3.46 8.71; Mo 0.78 5.52 -8.10; Mo 2.34 0.80 -9.64; Mo -0.80 -2.35 -9.66; N -4.95 0.77 8.71; Ti -5.03 -1.31 8.71; N -0.81 4.98 8.82; Ti -0.72 -5.44 8.58; Mo 2.34 -2.37 -9.65; Mo -0.79 3.93 -9.64; Mo -3.93 0.79 -9.66; Mo 2.36 3.95 -9.65; Mo -1.12 0.45 10.86; Mo 2.20 0.29 10.91; Mo 5.52 0.80 -9.64; Mo -1.13 -2.86 10.86; Mo 0.77 -0.78 -11.29; Mo 2.13 -2.60 10.87; Mo 1.87 3.44 10.85; Mo 0.78 2.36 -11.28; Mo -2.37 -0.79 -11.33; Mo -1.28 3.77 10.91; Mo -4.44 0.44 10.86; Mo -2.36 2.35 -11.29; Mo 3.93 -0.79 -11.10; Mo 0.79 -3.94 -11.29; Mo 4.94 0.21 10.94; Mo 3.94 2.39 -11.25; Mo 0.81 5.52 -11.25"}, "run_times": ["relaxations with the learned potential PET-MAD, which propose the guest's sites, 4 runs (128 to 146 atoms): 157 to 523 s each on 16 vCPUs (AMD EPYC).", "r²SCAN relaxation, 18 runs (128 to 147 atoms): 162 to 1,428 s each on 8 vCPUs (AMD EPYC, Intel Xeon).", "r²SCAN single point, with a search for lower electronic states, in the DFT code, 13 runs (128 to 147 atoms): 34 to 97 s each on one H200.", "PBEsol stresses of the perfect crystal, for its lattice, in the DFT code (1 atoms): 5 s on 16 vCPUs (AMD EPYC).", "PBEsol single point, with a search for lower electronic states, in the DFT code, 7 runs (128 to 146 atoms): 26 to 40 s each on one H200.", "RPBE stresses of the perfect crystal, for its lattice, in the DFT code (1 atoms): 4 s on 16 vCPUs (AMD EPYC).", "RPBE single point, with a search for lower electronic states, in the DFT code, 7 runs (128 to 146 atoms): 19 to 54 s each on one H200.", "r²SCAN relaxation, 8 runs (146 to 147 atoms): 18 to 28 s each on one H200.", "r²SCAN relaxation, 2 runs (146 atoms): 27 to 28 s each on one H100.", "r²SCAN single point, with a search for lower electronic states, in the DFT code (146 atoms): 102 s on one H100.", "PBEsol single point, with a search for lower electronic states, in the DFT code (146 atoms): 39 s on one H100.", "RPBE single point, with a search for lower electronic states, in the DFT code (146 atoms): 40 s on one H100."]}